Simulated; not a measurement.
{"formula": "SrAgAsO4", "space_group": "Cmcm", "property": "point defect", "of": {"defect": "O vacancy", "site": ["O", "8f", 0, 0.2521, 0.5593]}, "method": {"name": "r²SCAN supercell at one k-point, searched from several starting structures in PBEsol, corrected for its size, and set against HSE06's band edges", "program": "VASP 6.6.1, with our DFT code for the band edges and the permittivity, our DFT code for the search for higher spins, and pydefect 0.10.1 for the correction", "known_error": "Seven anion vacancies' levels were 0.6 eV from measured ones on average; formation energies were 0.5 eV off for Schottky and Frenkel pairs, nearly all in halides, and a like calculation of neutral oxygen vacancies was 0.8 eV off."}, "notes": ["The remaining notes are on the crystal's structure and ground state.", "r²SCAN puts Cu's and Ag's filled d levels too high, so such a compound's gap is typically 0.8 to 1.5 eV too narrow, and can close."], "caution": "Some of these results are doubtful; see the notes after them.", "structure": {"cell": {"a": 6.1, "b": 9.677, "c": 7.206}, "sites": [["Ag", "4c", 0, 0.3146, 0.25], ["Sr", "4a", 0, 0, 0], ["As", "4c", 0, 0.647, 0.25], ["O", "8f", 0, 0.2521, 0.5593], ["O", "8g", 0.2231, 0.541, 0.25]], "relaxed_in": "r²SCAN", "starting_structure": "a calculated one, made by putting other elements into a structure from the Materials Project or the Crystallography Open Database and relaxing it with the learned potential PET-OMat"}, "values": {"host_band_gap_eV": 3.12, "stable_charges": null, "transition_levels": null, "formation_energy_with_fermi_level_at_valence_band_top_eV": {"0": 1.76}, "formation_energy_with_fermi_level_in_mid_gap_eV": 1.76, "growth_for_these_energies": {"chemical_potentials_from_elements_at_0_K_eV": {"O": -0.79}, "in_equilibrium_with": ["the phases into which the crystal would decompose, in its place", "elemental Ag", "solid Sr₃(AsO₄)₂ from the Materials Project", "solid Ag₃AsO₄ (structure by analogy)", "solid SrAs₂O₆ from the Materials Project"]}}, "ground_state": {"method": "r²SCAN", "program": "our DFT code", "energy_above_hull_meV_per_atom": 37, "magnetic_order": "none"}, "notes_on_the_results": {"notes": ["Charges from +2 to 0 were calculated, in a supercell of 84 atoms whose images lie 9.7 Å apart. There, at one mean-value k-point, away from Γ, VASP relaxed six defect structures with PBEsol, and then, with r²SCAN, the best at each charge that the defect held. A relaxation stops, often at its first step in the second functional, once it is predicted to gain under 4 meV more in the first or 8 meV in the second, and that gain is counted. One that runs out of steps may have up to 50 meV left. The size correction (after Kumagai and Oba) uses a static permittivity of 7.4 to 13.7 by axis. Of two sites it is on the one that is lowest at a charge of +2, by 0.77 eV in PBEsol. Its other charges were started only there, and on another site its levels may differ.", "Aligned by the mean electrostatic potential, HSE06's valence-band top lies 0.83 eV below r²SCAN's, and its conduction-band bottom 0.41 eV above r²SCAN's, whose gap is 1.88 eV with the supercell's settings. Unless it is said below, a deep level stays put while those edges move, so its depth changes by that edge's shift.", "The defect came out neutral at every Fermi level, but that isn't settled, and it may well have a level in the gap. It isn't known whether the defect can turn positive.", "At a charge of 0, its nearest As (at first 1.69 Å away) moves about 0.3 Å inwards.", "By these energies the crystal can't form from O₂ at 1000 K and 1 bar (−1.10 eV for O), so, of the growths that its competing phases allow, the one that needs the least of that gas is taken, whether or not it is the best. These energies put the crystal 37 meV per atom above its competing phases of other formulas, so it is taken as level with them, which narrows the chemical potentials' range or fixes them.", "Where a closed shell's last filled and first empty orbitals lay close in energy and were at least partly localised, our DFT code relaxed it in r²SCAN both without spin and as a triplet. For the charge of +2, where they lay 0.06 eV apart, the triplet was then relaxed in VASP too, and there it puts a hole into the valence band, and so isn't counted as a state of the defect; its total energy is 0.03 eV higher than the closed shell's. With the true, wider gap the defect might hold such a triplet, so the spin at +2 is unsure in r²SCAN. No state with opposed spins and no net moment was sought.", "For the charge of +2 the higher spin is passed over only for how its spread carriers are counted. With the true, wider gap the defect might hold them otherwise than in r²SCAN, and that spin might then be the lower. So the energy at a charge of +2 turns on that, and isn't settled. That leaves the list of stable charges unsettled.", "No run was made at a negative charge, since the search stops where PBEsol shows no level of the defect's own for more electrons, so such a state isn't ruled out.", "This method gives each carrier all of its band edge's move from r²SCAN to HSE06, or none of it, though a carrier may really take a part. Carriers in a wide orbital are given all of it, which raises the calculated state by 1.7 eV at a charge of +2, and may be too much. So the energy at a charge of +2 turns on that, and isn't settled. That leaves the same results unsettled.", "These further numbers aren't settled. A state at a charge of +1 isn't counted, since a carrier is too loosely held for this method to be trusted on its energy. If it is counted, then by r²SCAN's own states, at +2, +1 and 0, (+1/0) lies 0.05 eV above the valence-band top. A carrier in a wide orbital is counted from its band edge there, and moves with it from r²SCAN to HSE06. The energy of so spread a hole depends on the cell. At its one k-point, the perfect crystal's highest filled level lies 0.19 eV below the valence-band top.", "At a charge of +2, the As that has lost its O may regain a fourth bond by sharing an anion from nearby. Two thirds of such vacancies relaxed to that form in our runs, but no starting structure had it, and this one may have missed it. Of eight that missed it and were repeated in a larger supercell, two reached it there, in zircon-type YVO₄ and ScVO₄, and their energies fell by 1.7 and 1.0 eV. So here the energy at +2 may be too high, and a level too low or missing.", "These numbers aren't settled, and are only for information. The only charge that came out stable is 0.", "HSE06 often makes so wide a gap too narrow, by a few tenths of an eV or, in the widest, by over 2 eV, so levels may lie further from one edge or both than is given, and one just inside the true gap may be missed. The edges' error also passes into the formation energies of charged states, and of those with a shallow or localised carrier.", "At one or more charges, the potentials at the distant atoms, on which the correction for the supercell's size is aligned, disagree among themselves. So that correction is unusually uncertain there, and the values that it's likeliest to spoil aren't given."]}, "run_times": {"this_property": ["Our DFT code, r²SCAN single point (14 atoms, 48 k-points): 7 s on 4 vCPUs (Intel Xeon).", "Our DFT code, HSE06 single point with band energies (14 atoms, 48 k-points, bands at 3 k-points): 52 s on 16 vCPUs (AMD EPYC).", "Our DFT code, r²SCAN single point with band energies (14 atoms, 90 k-points, bands at 4 k-points): 12 s on 4 vCPUs (Intel Xeon).", "Our DFT code, r²SCAN DFPT Γ-point phonons, permittivity and Born charges with their ground state (14 atoms, 72 k-points, further k-points of its own for the field's response): 6.0 min on 4 vCPUs (AMD EPYC 7R43).", "pydefect, finite-size charge corrections, 9 runs: 2 to 4 s each on 4 vCPUs, summing to 23 s.", "Our DFT code, r²SCAN relaxation of a supercell's atoms, to compare its spins, 2 runs (83 atoms, 1 k-point, 4 steps): 2.2 min and 11 min (spin-polarised) on 4 vCPUs (Intel Xeon).", "Its runs, timed or not, include those on the perfect crystal, and any on an element, but not those behind its hull of competing phases."]}}